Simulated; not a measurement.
{"formula": "ScH3", "space_group": "Fm-3m", "property": "Seebeck coefficient against doping and temperature", "of": {"carriers": "holes"}, "method": {"name": "Boltzmann equation at a constant relaxation time, on r²SCAN's bands with spin–orbit coupling", "program": "The DFT code and BoltzTraP2 26.3.1", "known_error": "In our tests on six undoped semimetals at 300 K, it had the wrong sign in four, and missed the measured coefficients by 9 to 177 μV/K. In later tests with the DFT code on ScAs and WSi₂, whose bands overlap by over 1 eV, it had the right signs, and missed their small coefficients by up to 7 μV/K. Our only test on a doped crystal whose bands overlap by over 0.1 eV in r²SCAN was Cu₃SbSe₄, which is really a semiconductor, and there it missed measured coefficients by up to 340 μV/K."}, "notes": ["BoltzTraP2 interpolated the bands from 630 k-points that symmetry leaves distinct, and misses further points near the edges by about 2 meV.", "Each mass is that of one parabolic band with as many holes and the same conductivity or Seebeck coefficient. Those are of the holes alone, and count the undoped crystal's own among them.", "While one sign of carrier conducts, the coefficient depends on how the relaxation time changes with energy, and not on its length. The second set of values has scattering in proportion to the density of states, which in doped crystals missed measurements by more, nearly always falling short, and sometimes had the wrong sign. Among undoped semimetals it had the measured sign in CoSi, NbP, NbAs, TaAs and ScAs, but on r²SCAN's bands not in Fe₂VAl.", "Doping only moves the Fermi level in the static crystal's bands, which is crude at 10²¹ per cm³. Phonon drag and polarons are left out, and whether the crystal can be so doped or so heated isn't calculated."], "caution": "Some of these results are doubtful; see the notes after them.", "values": {"net_doping_per_cm3": [1e+18, 1e+19, 1e+20, 1e+21], "seebeck_coefficient_microvolt_per_K": {"300 K": [-7, -7, -7, -2], "600 K": [-9, -9, -8, 3], "900 K": [-8, -8, -7, 7]}, "seebeck_coefficient_with_scattering_by_density_of_states_microvolt_per_K": {"300 K": [69, 70, 72, 89], "600 K": [127, 127, 127, 120], "900 K": [128, 127, 126, 112]}, "conductivity_over_relaxation_time_1e18_per_ohm_m_s": {"300 K": [140, 140, 140, 130], "600 K": [140, 140, 140, 140], "900 K": [160, 160, 160, 160]}, "undoped_seebeck_coefficient_microvolt_per_K": {"300 K": -7, "600 K": -9, "900 K": -8}, "undoped_seebeck_coefficient_with_scattering_by_density_of_states_microvolt_per_K": {"300 K": 69, "600 K": 127, "900 K": 128}, "undoped_conductivity_over_relaxation_time_1e18_per_ohm_m_s": {"300 K": 140, "600 K": 140, "900 K": 160}, "undoped_carriers_of_each_sign_per_cm3": {"300 K": 1.5e+21, "600 K": 1.6e+21, "900 K": 1.8e+21}, "fermi_level_below_the_valence_band_top_eV": {"300 K": [0.21, 0.21, 0.22, 0.25], "600 K": [0.23, 0.23, 0.24, 0.28], "900 K": [0.26, 0.26, 0.27, 0.31]}, "conductivity_mass_in_electron_masses": {"300 K": [0.49, 0.49, 0.49, 0.51], "600 K": [0.48, 0.48, 0.48, 0.49], "900 K": [0.47, 0.47, 0.47, 0.47]}, "seebeck_mass_in_electron_masses": {"300 K": [1.6, 1.6, 1.6, 1.5], "600 K": [1.5, 1.5, 1.5, 1.4], "900 K": [1.4, 1.4, 1.3, 1.3]}, "highest_power_factor_over_relaxation_time_1e10_W_per_m_K2_s": {"600 K": 0.14, "900 K": 0.82}, "doping_at_that_power_factor_per_cm3": {"600 K": 1e+21, "900 K": 1e+21}, "seebeck_coefficient_at_that_power_factor_microvolt_per_K": {"600 K": 3, "900 K": 7}, "overlap_of_these_bands_eV": 0.34}, "structure": {"cell": {"a": 4.747}, "sites": [["Sc", "4a", 0, 0, 0], ["H", "4b", 0.5, 0.5, 0.5], ["H", "8c", 0.25, 0.25, 0.25]], "relaxed_in": "r²SCAN", "starting_structure": "a calculated one from the Materials Cloud three-dimensional crystals database, as copied in the data set Massive Atomic Diversity"}, "ground_state": {"method": "r²SCAN", "program": "dft", "energy_above_hull_meV_per_atom": 114, "magnetic_order": "none"}, "notes_on_the_results": {"notes": ["The undoped crystal's own electrons and holes change the coefficient by 10 μV/K or more up to 10²¹ per cm³ at 300 K, up to 10²¹ at 600 K and up to 10²¹ at 900 K, and the second set's often at heavier doping and lower temperature too. Those values, of which some even have their sign reversed, hang on the overlap, and on giving electrons and holes the same relaxation time. r²SCAN can close a real gap. HSE06 gives these bands no gap.", "The bands have an overlap of 0.34 eV, against an overlap of 0.34 eV without spin–orbit coupling. A narrow gap or an overlap can change much with the method, and these results with it.", "Within 0.3 eV of their top, the valence bands have maxima at a point near k = (0.22, 0.22, 0.22) (8 valleys) and at a point near k = (0.28, 0, 0) (6 valleys). Here k is in the reciprocal axes of the conventional cell. Valleys with a barrier of under 15 meV between them count as one.", "If the real crystal has a gap, even HSE06 may leave it too narrow or closed, since the structure was relaxed without one, which can move the bonds that set it.", "The undoped values hang on the overlap, and the coefficient above all on the assumption that electrons and holes have the same relaxation time. At 300, 600 and 900 K the two sets disagree even in its sign, so the bands alone don't settle it.", "The highest power factor is sought among the dopings of 10¹⁷ to 10²¹ per cm³ that give the coefficient the carriers' own sign, and leave the Fermi level within 0.5 eV of the overlap. At 600 and 900 K it is still rising at one of those limits. At 300 K there is no such doping. At 600 and 900 K its coefficient is under 100 μV/K in size, so the carriers' own conduction of heat would leave a poor thermoelectric.", "The remaining notes are on the crystal's structure and ground state.", "The crystal lies 114 meV per atom above another structure of this formula, one built by analogy with a form of YH₃, in space group P6_3cm."]}, "run_times": {"this_property": ["r²SCAN+SOC single point with band energies, 4 runs (4 atoms, 12×12×12 k-mesh): from 7 s (bands at 56 k-points) to 10 s (bands at 247 k-points) on 4 vCPUs (Intel Xeon), summing to 36 s.", "BoltzTraP2, band interpolation and Boltzmann transport (4 atoms, 5 bands, 630 irreducible k-points): 60 s on 4 vCPUs (Intel Xeon).", "BoltzTraP2, band interpolation and search for valleys (4 atoms, 5 bands, 630 irreducible k-points): 61 s on 4 vCPUs (Intel Xeon).", "Together these used 10 vCPU-minutes."]}}